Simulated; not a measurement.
{"formula": "CaSc2Ni3", "space_group": "P4/mmm", "property": "relaxed structure and formation energy", "method": {"name": "r²SCAN", "program": "dft", "known_error": "On alloys and other crystals with few anions or none in our tests, it missed measured formation enthalpies by 0.05 eV per atom and volumes by 1.5% on average. Its competing phases and elements may have used any of our builds. Put on one zero, their energies agreed within 0.13 meV per atom in nine of ten, but about one magnetic run in fifty ended in another state."}, "notes": ["A learned potential took the relaxation's first steps, and DFT finished it. No distortion of lower symmetry was looked for, except any that an order of spins or orbitals brings, so the crystal may be unstable against one.", "The hull is built from a list of measured and predicted phases of these elements, in the same method. Most of those were relaxed by a learned potential and then loosely by DFT, which in a few left the potential's cell as it was.", "In our tests the cohesive energies of 22 transition metals missed by 0.4 eV per atom on average, and a compound carries its elements' errors in proportion.", "The states at the Fermi level are averaged over about 0.1 eV.", "A label such as Ni1 counts that element's sites, in the structure's order.", "The formation energy is relative to fcc Ca, hcp Sc (ferromagnetic in r²SCAN, unlike the real metal; the moments lower that metal by about 40 meV per Sc atom) and ferromagnetic fcc Ni.", "Our list of phases has no other structure of this formula, so none was compared."], "structure": {"cell": {"a": 3.21, "c": 9.841}, "sites": [["Ca", "1a", 0, 0, 0], ["Sc", "2g", 0, 0, 0.3415], ["Ni", "1d", 0.5, 0.5, 0.5], ["Ni", "2h", 0.5, 0.5, 0.207]], "relaxed_in": "r²SCAN", "before_relaxation": {"source": "a guess, made by putting other elements into a known structure and scaling its cell", "space_group": "P4/mmm", "cell": {"a": 3.187, "c": 10.031}, "sites": [["Ca", "1a", 0, 0, 0], ["Sc", "2g", 0, 0, 0.3377], ["Ni", "1d", 0.5, 0.5, 0.5], ["Ni", "2h", 0.5, 0.5, 0.1973]]}}, "values": {"formation_energy_eV_per_atom": -0.299, "energy_above_hull_meV_per_atom": 100, "cohesive_energy_eV_per_atom": 4.32, "band_gap_eV": 0.0, "states_at_fermi_level_per_eV_per_atom": 0.63, "unenhanced_sommerfeld_coefficient_mJ_per_K2_per_mol_of_atoms": 1.49, "density_g_per_cm3": 5.01, "volume_Å3_per_atom": 16.9, "magnetic_order": "none", "dimensions_of_bonding": 3, "is_polar": false, "nearest_neighbours_Å": {"Sc–Ni": 2.63, "Ca–Ni": 3.05}, "neighbours": {"Ca": "8 Ni at 3.05 Å, 4 Ca at 3.21 Å and 2 Sc at 3.36 Å", "Sc": "8 Ni (4 at 2.63 and 4 at 2.75 Å), 5 Sc (1 at 3.12 and 4 at 3.21 Å) and 1 Ca at 3.36 Å", "Ni1": "8 Sc at 2.75 Å and 6 Ni (2 at 2.88 and 4 at 3.21 Å)", "Ni2": "4 Sc at 2.63 Å, 5 Ni (1 at 2.88 and 4 at 3.21 Å) and 4 Ca at 3.05 Å"}, "lowest_mixture_of_other_formulas": [{"formula": "ScNi2", "space_group": "Fd-3m", "share_of_atoms": 0.5, "formation_energy_eV_per_atom": -0.488, "structure_is_from": "the Materials Project"}, {"formula": "ScNi", "space_group": "Pm-3m", "share_of_atoms": 0.333, "formation_energy_eV_per_atom": -0.466, "structure_is_from": "the Materials Project"}, {"formula": "Ca", "share_of_atoms": 0.167}], "energy_above_that_mixture_meV_per_atom": 100}, "notes_on_the_results": {"notes": ["No lower state came from starting with parallel or opposed spins. The first, coarse run had moments, which died in the relaxation."]}, "run_times": {"relaxation_and_ground_state": ["The learned potential PET-OMat, first guess at the structure, which DFT may not use (6 atoms): 10 s on 4 vCPUs (AMD EPYC).", "r²SCAN single point, 13 runs: from 8 s (6 atoms, 324 k-points, light settings) to 29 s (12 atoms, 200 k-points, spin-polarised, light settings) on 4 vCPUs (AMD EPYC), summing to 3.2 min.", "r²SCAN relaxation, 3 runs (6 atoms, 5 steps): from 10 s (384 k-points, spin-polarised) to 10 s (864 k-points) on 16 vCPUs (AMD EPYC), summing to 30 s.", "r²SCAN single point with band energies (6 atoms, 432 k-points, bands at 211 k-points): 21 s on 4 vCPUs (AMD EPYC).", "Together these used 23 vCPU-minutes."]}}